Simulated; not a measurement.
{"formula": "EuCl2F", "space_group": "C2/c", "property": "electric field gradients and quadrupole couplings", "method": {"name": "r²SCAN", "program": "dft", "known_error": "In our tests on 74 crystals, none a known magnet or with a U, 83 quadrupole couplings lay typically 10% from the measured ones, but small ones can be far off, and in four salts with nearly degenerate d orbitals Fe's Mössbauer splittings were mostly 1.6 to 3 times too large."}, "notes": ["The gradients are for atoms at rest. Vzz is the tensor's principal value of largest size. A coupling is the size of eQVzz/h, for the isotope's tabulated quadrupole moment Q (Stone, IAEA, INDC(NDS)-0833, 2021).", "Spin–orbit coupling is left out, which can move the gradients at and beside Eu. In our tests it moved some heavy elements' by next to nothing, and Bi's in Bi₂Se₃ by over half.", "The gradients are those of the magnetic state, whose order, uneven filling of the orbitals or slight distortion can give a site a gradient or an asymmetry that the structure's symmetry forbids. Where it makes a site's atoms differ, the largest is given. An NQR line leaves out the hyperfine field of that order, which would split it.", "The remaining notes are on the crystal's structure and ground state.", "r²SCAN puts Eu's filled 4f levels too high, which narrows the gap of a compound of divalent Eu or closes it, and its volume can be 5% too small. It also binds trivalent Eu too weakly, by about 0.6 eV for each Eu atom beyond its usual error, in our test against measurement.", "Beside the open 4f shell of trivalent Ce, Eu or Yb, the gap in r²SCAN usually opens at the 4f levels, and was 4 to 8 times too narrow in our tests on five oxides.", "r²SCAN can choose the wrong magnetic order, or give one to a crystal that really has none."], "caution": "Some of these results are doubtful; see the notes after them.", "structure": {"cell": {"a": 9.138, "b": 5.915, "c": 6.905, "beta": 110.25}, "sites": [["Eu", "4e", 0, 0.2356, 0.25], ["Cl", "8f", 0.1901, 0.4798, 0.6015], ["F", "4a", 0, 0, 0]], "relaxed_in": "r²SCAN", "starting_structure": "a calculated one, made by putting other elements into a structure from the Materials Project or the Crystallography Open Database and relaxing it with the learned potential PET-OMat"}, "values": {"sites": {"Eu": {"Vzz_1e21_V_per_m2": null}, "Cl": {"Vzz_1e21_V_per_m2": -6.84, "asymmetry": 0.25, "Vzz_axis": "at 79° to its shortest bond (to Eu)", "isotope": "35Cl", "quadrupole_coupling_size_MHz": 13.5, "highest_NQR_line_MHz": 6.82}, "F": {"Vzz_1e21_V_per_m2": 4.62, "asymmetry": 0.02}}}, "ground_state": {"method": "r²SCAN", "program": "dft", "energy_above_hull_meV_per_atom": 31, "magnetic_order": "ferromagnetic", "kind_of_order_is_decided_in_this_method": false}, "notes_on_the_results": {"notes": ["In 10²¹ V/m², Vzz comes out as −14.4 (asymmetry 0.89) at Eu. That isn't given as a value, since the f shell isn't half full, and this calculation can't be relied on for which of its orbitals are filled.", "By Löwdin's projections, Cl's p orbital along the axis of Vzz holds 1.87 electrons, and the two across it 1.76 each on average. These counts move charge from anions to cations, so they compare only between sites with like neighbours, and to about 0.03 electron. In our tests an imbalance of under 0.2 electron followed the gradient poorly.", "Where the asymmetry is near 1, Vzz's sign and axis say little.", "The remaining notes are on the crystal's structure and ground state.", "Its Eu has a moment of about 6 μB, which marks it as trivalent, or nearly so. The real trivalent ion has no moment in its ground state, since its orbital moment, which is left out here, cancels its spin. r²SCAN also puts its one empty majority-spin 4f level at or just above the Fermi level, which closes any real gap or makes it far too narrow.", "The magnetic order is undecided, since the lowest states are too close to rank with confidence."]}, "run_times": {"this_property": ["r²SCAN single point with electric field gradients, 2 runs (8 atoms, spin-polarised): 3.2 min (1,152 k-points) and 5.8 min (2,475 k-points) on 16 vCPUs (Intel Xeon).", "r²SCAN single point (8 atoms, 576 k-points, spin-polarised): 1.7 min on 16 vCPUs (Intel Xeon).", "Together these used 2.8 vCPU-hours."]}}